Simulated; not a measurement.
{"formula": "Sc4Ir3Ag", "space_group": "P4/mmm", "property": "optical response and colour of a metal", "method": {"name": "r²SCAN", "program": "dft", "known_error": "In our tests on 21 metals, its reflectance near 633 nm missed the measured one by 4 percentage points in the median, but by 19 to 28 in copper, TiN and AuAl₂, and in an earlier test by 38 in VN."}, "notes": ["The spectrum is that of independent particles, without local fields or spin–orbit coupling. The free electrons' damping isn't calculated, but taken as 0.1 eV. The transitions between bands are smeared by 0.1 eV, and their lifetimes, which would smooth peaks and dips, are left out.", "A reflectance is a flat surface's at normal incidence, and the colour is that of its mirror reflection in daylight. They and ε are means over polarisations. The film is free-standing and has that mean ε, and the sunlight is AM1.5G. The sphere is far smaller than the wavelength, and a value for a range is a mean over photon energy. The dip is the lowest clear local minimum from 390 to 750 nm, and its place is only rough.", "The lowest plasmon is taken as the first energy at which ε₁ rises through zero with an ε₂ under 2, or under 5 if that zero is sharp. The strongest peak of energy loss can lie far higher. Over 8 eV ε₁ often grazes zero, so the plasmon can be many eV wide, and another zero could have counted. Its energy hasn't been tested against measurement."], "structure": {"cell": {"a": 3.176, "c": 13.823}, "sites": [["Sc", "2g", 0, 0, 0.1185], ["Sc", "2g", 0, 0, 0.3565], ["Ir", "1c", 0.5, 0.5, 0], ["Ir", "2h", 0.5, 0.5, 0.241], ["Ag", "1d", 0.5, 0.5, 0.5]], "relaxed_in": "r²SCAN", "starting_structure": "a guess, made by putting other elements into another crystal's structure, and relaxing or resizing it with learned potentials"}, "values": {"unscreened_plasma_energy_of_free_electrons_eV": 3.83, "least_unscreened_plasma_energy_over_polarisations_eV": 3.7, "polarisation_of_plasmon_and_onset": "none, as they are those of the mean ε", "lowest_plasmon_eV": 11.87, "interband_onset_eV": null, "reflectance_percent": {"450 nm": 34, "550 nm": 50, "633 nm": 61, "650 nm": 62}, "permittivity_at_633_nm": {"ε1": -7.8, "ε2": 13}, "dip_in_reflectance": {"wavelength_nm": 400, "reflectance_percent": 32}, "interband_ε2": {"0.5 eV": 62, "0.75 eV": 53, "1 eV": 61, "1.25 eV": 39, "1.5 eV": 24, "2 eV": 12, "3 eV": 7.9, "5 eV": 15}, "plasmonic_quality_−ε1/ε2_at_633_nm": 0.61, "colour_CIELAB": {"L*": 76, "a*": 4, "b*": 19, "C*": 19}, "sunlight_absorbed_by_an_opaque_piece_percent": 40, "daylight_through_a_10_nm_film_percent": 41, "width_of_hyperbolic_range_eV": 0.0, "absorption_of_a_small_sphere_in_water_um2_per_um3": {"400 to 700 nm": 22, "700 to 1350 nm": 4.4}, "mean_interband_ε2_from_800_to_2500_nm": 47}, "ground_state": {"method": "r²SCAN", "program": "dft", "energy_above_hull_meV_per_atom": 0, "magnetic_order": "none"}, "notes_on_the_results": {"notes": ["The free electrons' plasma energy is 3.83 eV (3.7 across c and 4.1 along c). The mean ε₁ first rises through zero at 0.68 eV, but with an ε₂ of 55 that is too damped to count as a plasmon. The lowest zero that is sharp, or has little loss, is the plasmon at 11.87 eV.", "Up to 8 eV, the mean ε₂ of the transitions between bands has a local peak of 17 at 4.7 eV. It is already over 1 at 0.3 eV, the lowest energy that is looked at, so no onset is given. A clear window, in which it stays under 1 just above the plasmon, is looked for only where the plasmon lies under 5 eV.", "At 633 nm, depending on the polarisation, it reflects 58% across c and 68% along c, a contrast of 10 points.", "Between 0.5 and 5 eV, a small sphere of it in water absorbs with its most prominent peak at 2.44 eV, where its cross-section for each volume is 30 μm² per μm³ and ε is −3.0 + 6.4i for the polarisation that absorbs most. By 5 eV that cross-section has risen further, to 36. The sphere's plasmon needs ε₁ near −3.5 and a small ε₂.", "From 0.57 eV to 0.93 eV, ε₁ is negative for one polarisation and positive for another, and that is the widest of several such stretches. But to count as hyperbolic it has to be larger in size than ε₂ in both, and no such range is 0.05 eV wide. Within that stretch it comes nearest at 0.62 eV, where ε is −16 + 66i across c and 12 + 42i along c."]}, "run_times": {"this_property": ["r²SCAN single point with independent-particle optics (8 atoms, 400 k-points, 135 bands, k·p interpolation between the k-points): 91 s on 4 vCPUs (AMD EPYC)."]}}